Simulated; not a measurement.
{"formula": "Ba3MgNb2O9", "space_group": "P-3m1", "property": "the electronic and static permittivities, Born charges and optical vibrations at Γ", "method": {"name": "the dielectric response, starting from the crystal as relaxed in r²SCAN+rVV10", "program": "our DFT code", "run_in": "r²SCAN+rVV10", "as_run": ["Our DFT code calculated the response to a field by perturbation theory in r²SCAN, and the vibrations at Γ from displacements in r²SCAN+rVV10, for the relaxed crystal."], "by_quantity": ["birefringence: r²SCAN, of the electrons alone, at long wavelengths; in size", "electronic permittivity: r²SCAN", "refractive index: r²SCAN, of the electrons alone, at long wavelengths"], "in_general": "Perturbation theory gives the electronic permittivity and, except in most magnets, the Born charges. Where it can't take the ground state's functional, another stands in. Harmonic vibrations give the ions' part. Against measurements, r²SCAN's electronic permittivity was typically 5% off (HSE06's 2%), at worst 31% high or 66% low, and the top frequency 3%. Across 120 crystals, r²SCAN's static permittivity was typically 4% off below 20, and 21% above. Our DFT code gives the electrons' response and force constants. A repeat uses VASP. Our own scripts take slopes where runs give only forces or Berry phases, impose symmetry and sum rules, find the modes, and apply Gonze and Lee's formulas."}, "notes": ["Our DFT code calculated the response to a field by perturbation theory in r²SCAN, and the vibrations at Γ from displacements in r²SCAN+rVV10, for the relaxed crystal."], "structure": {"cell": {"a": 5.765, "c": 7.076}, "sites": [["Ba", "1a", 0, 0, 0], ["Ba", "2d", "1/3", "2/3", 0.3335], ["Mg", "1b", 0, 0, 0.5], ["Nb", "2d", "1/3", "2/3", 0.8211], ["O", "3e", 0.5, 0, 0], ["O", "6i", 0.1714, 0.8286, 0.6741]], "relaxed_in": "r²SCAN+rVV10", "starting_structure": "a measured one from the Crystallography Open Database"}, "values": {"electronic_permittivity": "4.5 (in r²SCAN)", "static_permittivity": 35.0, "refractive_index": "2.122 (in r²SCAN)", "birefringence": "0.032 (in r²SCAN)", "lowest_optical_vibration_at_Γ_in_cm⁻¹": 102, "highest_vibration_at_Γ_without_the_longitudinal_shift_in_cm⁻¹": 796, "highest_vibration_at_Γ_with_the_longitudinal_shift_in_cm⁻¹": 799}, "notes_on_the_results": {"notes": ["Electronic permittivity ε∞, with the ions held: 4.55 in the plane of a and b and 4.41 along c, with a mean of 4.50. Well below the gap and above the vibrations, the mean gives a refractive index of 2.122, and the birefringence is 0.032, with the lower index for a field along c.", "Born charges in e, as means over directions: Ba1 +2.72 (principal values +2.04, +3.06 and +3.06), Ba2 +2.78 (principal values +2.62, +2.62 and +3.11), Mg +2.85, Nb +6.56, O1 −2.96 (principal values −5.17, −1.88 and −1.82), O2 −2.57 (principal values −3.65, −2.03 and −2.02).", "Static permittivity, with the ions free and the cell held: 39.9 in the plane of a and b and 25.3 along c, with a mean of 35.0. Of the 30.5 that the ions add to the mean, 11.2 comes from the vibration at 206 cm⁻¹ (kinetic energy 58% O and 38% Nb), 8.80 from that at 145 cm⁻¹ (44% Ba, 40% O and 15% Nb) and 3.41 from that at 282 cm⁻¹ (46% O, 30% Mg and 23% Nb). The lowest vibration that adds 0.1 or more is at 102 cm⁻¹ (95% Ba), and adds 0.62. The polar vibrations' mean frequency, weighted by what each adds and taken over inverse squares, is 177 cm⁻¹.", "Optical vibrations at Γ, without the longitudinal shift, run from 102 to 796 cm⁻¹, and number 42. The lowest one's kinetic energy is 95% Ba, and the highest one's 99% O. With the field that a long polar wave brings, the highest frequency in any direction is 799 cm⁻¹."]}, "run_times": {"this_calculation": ["Our DFT code, r²SCAN+rVV10 finite-difference Γ-point phonons with their ground state (15 atoms, 4×4×4 k-mesh): 30 s on 16 vCPUs (AMD EPYC).", "Our DFT code, r²SCAN DFPT permittivity and Born charges with their ground state (15 atoms, 4×4×4 k-mesh, 4×4×4 k-mesh for the density and further k-points of its own for the field's response): 14 s on 16 vCPUs (Intel Xeon).", "Together these used 12 vCPU-minutes."]}}